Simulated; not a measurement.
{"formula": "SrSn2Se3", "space_group": "Immm", "property": "refractive index and optical absorption", "method": {"name": "r²SCAN+rVV10 by independent particles, moved to HSE06's gap, without excitons, local fields, phonons or spin–orbit coupling", "program": "dft", "known_error": "In our tests on 54 crystals with direct gaps over 1.2 eV, it missed the refractive index measured below the gap by 3% on average, while Abbe numbers were about a quarter too high, and absorption near the edge was often only half the measured."}, "notes": ["Coordinates of k are in the reciprocal axes of the conventional cell."], "caution": "Some of these results are doubtful; see the notes after them.", "values": {"refractive_index_at_long_wavelengths": 3.84, "electronic_permittivity": 14.8, "refractive_index_at_589_nm": 4.32, "refractive_index_at_589_nm_by_polarisation": {"along a": 4.96, "along b": 3.98, "along c": 4.17}, "birefringence_at_long_wavelengths": 0.911, "birefringence_at_589_nm": 0.986, "abbe_number": null, "onset_of_direct_absorption_at_1_per_μm_eV": 1.12, "onset_above_band_gap_eV": 0.2, "onset_of_direct_absorption_at_10_per_μm_eV": 1.29, "direct_absorption_at_589_nm_per_μm": 23, "efficiency_of_an_ideal_solar_cell_0.5_μm_thick_by_direct_absorption_percent": 25.0}, "structure": {"cell": {"a": 4.309, "b": 6.078, "c": 12.957}, "sites": [["Sr", "2a", 0, 0, 0], ["Sn", "4i", 0, 0, 0.3343], ["Se", "2d", 0.5, 0, 0.5], ["Se", "4j", 0.5, 0, 0.1714]], "relaxed_in": "r²SCAN+rVV10", "starting_structure": "a calculated one from the Alexandria database"}, "ground_state": {"method": "r²SCAN+rVV10", "program": "dft", "energy_above_hull_meV_per_atom": 56, "magnetic_order": "none"}, "notes_on_the_results": {"notes": ["Every transition is moved up by 0.22 eV, which makes the least direct gap 1.10 eV, as in HSE06. The band gap in HSE06 is 0.92 eV, and without phonons nothing is absorbed between the two.", "The transition across r²SCAN+rVV10's least direct gap, at a point near k = (0, 0.56, 0.07), is allowed: its Kane energy 2|p|²/m is 2.48 eV, as a mean over polarisations (0.00 along a, 6.3 along b and 1.1 along c). Another strong transition lies only 0.13 eV higher, and isn't counted.", "Some polarisation reaches 1 per μm at 1.10 eV, and at 1.47 eV all of them do, a spread of 0.37 eV. By axis, it is first reached at 1.47 eV along a, 1.10 eV along b and 1.15 eV along c.", "Up to 8 eV, the mean ε₂, smoothed by 0.1 eV, has a peak of 18 at 2.4 eV.", "Light of 589 nm lies above the direct gap, so the index there is the real part of a complex one, which we haven't tested and which can change fast with the wavelength. The mean index doesn't rise from 656 nm to 486, where it is 4.09 and 3.89, so it has no Abbe number.", "Sunlight (AM1.5G) offers 52.1 mA/cm² above the band gap of 0.92 eV, of which a film 500 nm thick on a mirror, with no reflection at its front, absorbs 43.4 by direct transitions. With only the radiative loss of a perfect absorber with that gap, a film's efficiency would be 25.0%.", "Spin–orbit coupling, which is left out, narrows the least direct gap by 0.16 eV, and may move the onsets by as much.", "The onsets share the error of HSE06's gap. In our tests on 27 semiconductors to which it gave under 1 eV, HSE06 missed the measured gap by 0.2 eV on average.", "The remaining notes are on the crystal's structure and ground state.", "At its size, the gap in r²SCAN+rVV10 is typically 20 to 40% too narrow, by our tests, and can be under half the real one."]}, "run_times": {"this_property": ["HSE06 single point with band energies (6 atoms, 135 k-points, bands at 10 k-points): 29 s on 16 vCPUs (Intel Xeon).", "r²SCAN+rVV10 single point with independent-particle optics, 2 runs (6 atoms, 192 k-points): 19 s (1 k-point for the optics, 15 empty bands) and 3.8 min (36 empty bands, k·p interpolation between the k-points) on 4 vCPUs (AMD EPYC).", "Together these used 24 vCPU-minutes."]}}